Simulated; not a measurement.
{"formula": "Sc4SbTeSe2", "space_group": "P2/m", "property": "Bader charges", "method": {"name": "r²SCAN, with Bader's analysis of the density", "program": "our DFT code", "known_error": "In our tests on over 100 crystals, our DFT code's and VASP's mean charges of an element differed by 0.01 e in the median, and by about 0.3 e at most, in perchlorates, where our DFT code's match a calculation with all the electrons."}, "notes": ["Sites are numbered by element in the order of the structure's list, and are given only where an element's atoms differ by 0.05 e or more.", "A Bader charge is not an oxidation state: in a salt it's usually smaller, and in an alloy it also counts how the atoms share the space.", "Our own script averages the atoms' charges, and gives any maximum of the density on a bond between two like atoms of a non-metal or metalloid to those atoms.", "Electrons between the atoms, as in an electride, count as an atom's unless the density has a maximum there.", "The values leave out spin–orbit coupling."], "values": {"mean_charges_e": {"Sc": 1.56, "Sb": -1.66, "Te": -1.36, "Se": -1.62}, "charges_of_unlike_sites_e": {"Se1": -1.67, "Se2": -1.57}, "mean_basin_volumes_Å3": {"Sc": 12.0, "Sb": 36.9, "Te": 36.9, "Se": 30.3}}, "structure": {"cell": {"a": 6.941, "b": 3.99, "c": 6.976, "beta": 109.22}, "sites": [["Sc", "2m", 0.2316, 0, 0.7203], ["Sc", "2n", 0.2481, 0.5, 0.2713], ["Sb", "1a", 0, 0, 0], ["Te", "1e", 0.5, 0.5, 0], ["Se", "1f", 0, 0.5, 0.5], ["Se", "1g", 0.5, 0, 0.5]], "relaxed_in": "r²SCAN", "starting_structure": "a calculated one from the Alexandria database"}, "ground_state": {"method": "r²SCAN", "program": "our DFT code", "energy_above_hull_meV_per_atom": 49, "magnetic_order": "none"}, "run_times": {"this_property": ["Our DFT code, r²SCAN single point with Bader charges (8 atoms, 480 k-points): 14 s on 16 vCPUs (AMD EPYC)."]}}